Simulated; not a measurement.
{"series": "dissociative adsorption, as the crystal changes (reaction: SiH₂Cl₂(g) → SiHCl₂* + H*; face: (001)-2×1; cover of the other sites: none; site: neighbouring atoms of two dimers in one row)", "what_changes": "the crystal", "about": "These values are gathered from the members' own records, and the series may have further members that aren't given here. A pair of members is compared in the methods that have both. The methods disagree on it if two put it in opposite orders, each by more than any stated margin, and it's otherwise too close to tell if one is within that margin. Signs are counted likewise. A percentage is null where the mean size is within the margin. Agreement between methods doesn't show that they're right.", "quantities": [{"quantity": "the barrier from the lowest earlier minimum on the surface to the saddle, in eV"}, {"quantity": "the largest rise on the whole way from the reactants to the products, any desorption included, in eV"}, {"quantity": "the saddle's energy from the gas, in eV"}, {"quantity": "the adsorption energy, in eV", "methods_and_checks": ["Plane-wave PAW DFT on slabs in the DFT code, with no zero-point terms. A learned potential proposed the structures, r²SCAN+rVV10 converged them, and any other method is a single point on those. This sort of step missed our check against measurements. Against 3 measured activation energies of hydrides' and HCl's sticking on Si(001) and Ge(001), with zero-point terms added and the lowest of our mechanisms for each, r²SCAN+rVV10 was off by 0.33 eV on average (98% of their mean size), and too low in each. On the same structures the error was 0.26 eV (77%) in HSE06-D3(BJ), 0.21 eV (62%) in rev-vdW-DF2, 0.19 eV (57%) in RPBE. An apparent activation energy of sticking is only a rough measure of the saddle's energy from the gas. RPBE has no dispersion term, so can put a state that dispersion binds, as it does a large adsorbed molecule, far too high. The methods' agreement is therefore also counted without it."], "members": [{"member": "Ge, at neighbouring atoms of two dimers in one row (bare Ge and bare Ge)", "r²SCAN+rVV10": -0.53, "HSE06-D3(BJ)": -0.71, "rev-vdW-DF2": -0.43, "RPBE": 0.39}, {"member": "Si, at neighbouring atoms of two dimers in one row (bare Si and bare Si)", "note": "Its own record lists a doubt.", "r²SCAN+rVV10": -0.49, "HSE06-D3(BJ)": -0.69, "rev-vdW-DF2": -0.49, "RPBE": 0.27}], "agreement": {"margin": 0.03, "all methods but RPBE": {"on_each_member's_sign": {"agree": 2, "disagree": 0}, "on_each_pair's_order": {"agree": 0, "disagree": 1}}, "all methods": {"on_each_member's_sign": {"agree": 0, "disagree": 2}, "on_each_pair's_order": {"agree": 0, "disagree": 1}}, "HSE06-D3(BJ) against r²SCAN+rVV10": {"on_each_member's_sign": {"agree": 2, "disagree": 0}, "on_each_pair's_order": {"agree": 0, "disagree": 0, "too_close_to_tell": 1}, "mean_difference": -0.19, "mean_absolute_difference_as_percent_of_the_mean_size": 37.3, "mean_absolute_difference_in_changes_between_members_as_percent_of_their_mean_size": 50.0}, "rev-vdW-DF2 against r²SCAN+rVV10": {"on_each_member's_sign": {"agree": 2, "disagree": 0}, "on_each_pair's_order": {"agree": 0, "disagree": 1}, "mean_difference": 0.05, "mean_absolute_difference_as_percent_of_the_mean_size": 9.8, "mean_absolute_difference_in_changes_between_members_as_percent_of_their_mean_size": 250.0}, "RPBE against r²SCAN+rVV10": {"on_each_member's_sign": {"agree": 0, "disagree": 2}, "on_each_pair's_order": {"agree": 0, "disagree": 1}, "mean_difference": 0.84, "mean_absolute_difference_as_percent_of_the_mean_size": 164.7, "mean_absolute_difference_in_changes_between_members_as_percent_of_their_mean_size": 400.0}}}, {"quantity": "the reaction energy, in eV", "methods_and_checks": ["Plane-wave PAW DFT on slabs in the DFT code, with no zero-point terms. A learned potential proposed the structures, r²SCAN+rVV10 converged them, and any other method is a single point on those. This sort of step missed our check against measurements. Against 3 measured activation energies of hydrides' and HCl's sticking on Si(001) and Ge(001), with zero-point terms added and the lowest of our mechanisms for each, r²SCAN+rVV10 was off by 0.33 eV on average (98% of their mean size), and too low in each. On the same structures the error was 0.26 eV (77%) in HSE06-D3(BJ), 0.21 eV (62%) in rev-vdW-DF2, 0.19 eV (57%) in RPBE. An apparent activation energy of sticking is only a rough measure of the saddle's energy from the gas. RPBE has no dispersion term, so can put a state that dispersion binds, as it does a large adsorbed molecule, far too high. The methods' agreement is therefore also counted without it."], "members": [{"member": "Ge, at neighbouring atoms of two dimers in one row (bare Ge and bare Ge)", "r²SCAN+rVV10": -1.53, "HSE06-D3(BJ)": -1.63, "rev-vdW-DF2": -1.2, "RPBE": -0.57}, {"member": "Si, at neighbouring atoms of two dimers in one row (bare Si and bare Si)", "note": "Its own record lists a doubt. In RPBE another of its products lies lower.", "r²SCAN+rVV10": -2.36, "HSE06-D3(BJ)": -2.45, "rev-vdW-DF2": -1.97, "RPBE": -1.3}], "agreement": {"margin": 0.03, "all methods but RPBE": {"on_each_member's_sign": {"agree": 2, "disagree": 0}, "on_each_pair's_order": {"agree": 1, "disagree": 0}}, "all methods": {"on_each_member's_sign": {"agree": 2, "disagree": 0}, "on_each_pair's_order": {"agree": 1, "disagree": 0}}, "HSE06-D3(BJ) against r²SCAN+rVV10": {"on_each_member's_sign": {"agree": 2, "disagree": 0}, "on_each_pair's_order": {"agree": 1, "disagree": 0}, "mean_difference": -0.095, "mean_absolute_difference_as_percent_of_the_mean_size": 4.9, "mean_absolute_difference_in_changes_between_members_as_percent_of_their_mean_size": 1.2}, "rev-vdW-DF2 against r²SCAN+rVV10": {"on_each_member's_sign": {"agree": 2, "disagree": 0}, "on_each_pair's_order": {"agree": 1, "disagree": 0}, "mean_difference": 0.36, "mean_absolute_difference_as_percent_of_the_mean_size": 18.5, "mean_absolute_difference_in_changes_between_members_as_percent_of_their_mean_size": 7.2}, "RPBE against r²SCAN+rVV10": {"on_each_member's_sign": {"agree": 2, "disagree": 0}, "on_each_pair's_order": {"agree": 1, "disagree": 0}, "mean_difference": 1.01, "mean_absolute_difference_as_percent_of_the_mean_size": 51.9, "mean_absolute_difference_in_changes_between_members_as_percent_of_their_mean_size": 12.0}}}]}